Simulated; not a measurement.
{"formula": "Zn2GaCr3Se8", "space_group": "R-3m", "property": "effective masses", "method": {"name": "r²SCAN without spin–orbit coupling or phonons, as the bare bands' conductivity masses, averaged over each edge's carriers at 300 K", "program": "The DFT code and BoltzTraP2 26.3.1", "known_error": "We have no test on magnets, whose masses depend strongly on the functional."}, "notes": ["A carrier's mass is the harmonic mean over directions.", "The distance to the next band is the least at one k-point, among the states within 0.1 eV of the edge.", "Spin–orbit coupling splits a degenerate valence top, and can make the holes' density-of-states mass lighter.", "The moments are held in their order, which a real crystal may have lost at 300 K. Another order, even of nearly the same energy, can halve or double a heavy mass.", "The remaining notes are on the crystal's structure and ground state.", "r²SCAN can choose the wrong magnetic order, or give one to a crystal that really has none."], "caution": "The crystal's structure or ground state is in some doubt; see the notes after the results.", "values": {"electron_mass_mₑ": 0.24, "electron_masses_by_direction_mₑ": {"in the ab plane": 0.22, "along c": 0.28}, "electron_density_of_states_mass_mₑ": 0.22, "effective_density_of_conduction_states_at_300_K_per_cm3": 2.6e+18, "distance_to_the_next_conduction_band_of_its_spin_eV": 0.51, "hole_mass_mₑ": 1.1, "hole_masses_by_direction_mₑ": {"in the ab plane": 0.89, "along c": 1.9}, "hole_density_of_states_mass_mₑ": 1.9, "effective_density_of_valence_states_at_300_K_per_cm3": 6.4e+19, "distance_to_the_next_valence_band_of_its_spin_eV": 0.0}, "structure": {"cell": {"a": 7.477, "c": 18.322}, "sites": [["Zn", "6c", 0, 0, 0.376], ["Ga", "3a", 0, 0, 0], ["Cr", "9d", 0.5, 0, 0.5], ["Se", "6c", 0, 0, 0.2411], ["Se", "18h", 0.1551, 0.8449, 0.0879]], "relaxed_in": "r²SCAN", "starting_structure": "a calculated one from the Materials Project"}, "ground_state": {"method": "r²SCAN", "program": "dft", "energy_above_hull_meV_per_atom": 34, "magnetic_order": "antiferromagnetic"}, "notes_on_the_results": {"notes": ["Two bands of one spin meet at the valence top.", "The magnetic cell is twice as large as the crystal's primitive cell. That folds the bands, so the next band can be the same one, brought from another wavevector.", "The remaining notes are on the crystal's structure and ground state.", "Without a U, the gap in r²SCAN of a compound with moments on an open d shell can be several times too narrow."]}, "run_times": {"this_property": ["r²SCAN single point with band energies, 6 runs (28 atoms, 64 k-points, spin-polarised): from 29 s (bands at 16 k-points) to 4.9 min (bands at 320 k-points) on 16 vCPUs (AMD EPYC), summing to 13 min.", "BoltzTraP2, band interpolation and Boltzmann transport (28 atoms, 16 bands, 273 irreducible k-points): 11 s on 4 vCPUs (AMD EPYC).", "Together these used 3.5 vCPU-hours."]}}